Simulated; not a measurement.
{"formula": "Ni(NO3)3", "space_group": "Ima2", "property": "lattice thermal conductivity", "of": {"temperature_K": 300}, "method": {"name": "the phonons' Boltzmann equation with three-phonon, four-phonon and isotope scattering but none by electrons or spins, and wave-like tunnelling between branches, on forces from r²SCAN+U", "program": "The DFT code, phono3py 4.13 and FourPhonon 1.3, with our own scripts for the force constants", "known_error": "In our tests near 300 K, some in PBEsol, crystals that were too anharmonic for this method or had imaginary modes came out at 0.3 to 4 times the measured value."}, "notes": ["The crystal is taken as perfectly ordered, and any mixing of its elements on one kind of site, as in a solid solution, would usually lower the conductivity, and greatly if their masses differ widely.", "The forces are those of the ferromagnetic state that was calculated, at 0 K. Heat that the spins carry is left out, and so is their scattering of phonons. That scattering would lower the lattice's part, above all where the spins are disordered. In r²SCAN+U the crystal has no gap, or one of under 0.1 eV. Heat that electrons carry, which is most of a good metal's, is left out, and so is their scattering of phonons. In our test, InAs, InSb and black phosphorus, whose calculated gaps are under 0.1 eV, came within 13% of their measured conductivities. Cu, TiC and θ-TaN came within 15% of the lattice's part in published calculations that have that scattering, but W was 4 times as high. Al was about 2 to 3.5 times as high as published even without it. TiN, HfN, TaC and NbC, which were checked for their high values, were 4 to 9 times as high as published lattice parts.", "An element's sites are numbered in the order in which the structure lists them.", "The supercells' electrons are smeared by 0.2 eV, which weakens any anomaly that comes from the Fermi surface.", "Wavevectors q are in the reciprocal axes of the conventional cell.", "The remaining notes are on the crystal's structure and ground state.", "r²SCAN+U can choose the wrong magnetic order, or give one to a crystal that really has none."], "caution": "Some of these results are doubtful; see the notes after them.", "values": {"conductivity_W_per_m_K": null}, "structure": {"cell": {"a": 11.747, "b": 8.186, "c": 8.562}, "sites": [["Ni", "4a", 0, 0, 0], ["N", "4b", 0.25, 0.0018, 0.0025], ["N", "8c", 0.0023, 0.7234, 0.2304], ["O", "4b", 0.25, 0.6445, 0.515], ["O", "8c", 0.0449, 0.6445, 0.6807], ["O", "8c", 0.0471, 0.6792, 0.3593], ["O", "8c", 0.0711, 0.1472, 0.6645], ["O", "8c", 0.1598, 0.0878, 0.9957]], "relaxed_in": "r²SCAN+U (U = 2.4 eV on Ni)", "starting_structure": "a calculated one from the Alexandria database"}, "ground_state": {"method": "r²SCAN+U", "program": "dft", "energy_above_hull_meV_per_atom": 51, "magnetic_order": "ferromagnetic"}, "notes_on_the_results": {"notes": ["The conductivity isn't settled, since the calculation gives its phonons a mean width of 47.1% of their frequencies, counting none as over 100%, which is too wide for the method, whose limit is 8%. That width may be the method's error, since the crystal has stiff bonds, with phonons up to 1486 cm⁻¹, and where such bonds swing, as in a molecular ion, this method can overstate four-phonon scattering. Without four-phonon scattering, whose calculated rates are unsure once they are so high, the mean width would be 6.1%. The fitted force constants give no imaginary phonon.", "The solution itself came to 1.02 W/(m K), as a mean over directions. That and the figures below may be far off, and count as no values. In our tests, crystals that were too anharmonic mostly came out at 0.4 to 0.9 times their measured conductivities, but CuI at 4 times. The force constants were fitted to the forces in 70 randomly displaced supercells, without the long-range forces of Born charges, which need a gap.", "By direction, the solution came to 1.09 W/(m K) along a, 1.22 along b and 0.75 along c.", "The heat capacity is 1.61 MJ/(m³ K). In displacements as large as classical thermal motion's, the cubic forces are 14% of the harmonic ones. The strongest bonds set that figure, which says little of a loosely held atom. Over all the modes, most of which carry little heat, the phonons' widths are on average 47.1% of their frequencies, and would be 6.1% without four-phonon scattering. Four-phonon collisions make 49% of the scattering of those that carry the heat.", "Half of the heat is carried by phonons below 310 cm⁻¹, and nine tenths below 364, in a spectrum that reaches 1486 and whose widest gap runs from 397 to 683. Half is carried by free paths of over 0.54 nm, in modes that hold 4.0% of the heat capacity. Half is carried by phonons that are faster than 2.5 km/s, and half by those that live longer than 0.19 ps. These medians follow whichever modes still carry the heat, so more scattering can raise them.", "By frequency, in steps of 50 cm⁻¹ from zero, the shares of the heat are 19, 4, 2, 4, 13, 5, 35 and 17%, with 2% above 400. By branch, counted from the lowest at each wavevector, the first 6 carry 7, 11, 1, 0, 0 and 1%, and the other 72 together 80%.", "These are the 8 modes with the largest shares of the heat on this mesh of 250 wavevectors, each with its number of equivalent wavevectors, its frequency, speed and lifetime, and their joint share: branch 2 at q = (1/5, 0, 0), ×2, 12 cm⁻¹, 2.0 km/s, 5.0 ps, 2.1%; branch 1 at q = (1/5, 0, 0), ×2, 3 cm⁻¹, 1.6 km/s, 5.9 ps, 1.7%; branch 2 at q = (1/5, 1/5, 0), ×4, 30 cm⁻¹, 2.9 km/s, 0.70 ps, 1.6%; branch 2 at q = (1/5, 1/5, 1/5), ×8, 33 cm⁻¹, 3.7 km/s, 0.19 ps, 1.3%; branch 38 at q = (1/5, 1/5, 3/5), ×8, 326 cm⁻¹, 3.4 km/s, 0.30 ps, 1.1%; branch 39 at q = (2/5, 2/5, 2/5), ×8, 344 cm⁻¹, 3.7 km/s, 0.25 ps, 1.0%; branch 37 at q = (3/5, 1/5, 2/5), ×8, 322 cm⁻¹, 3.7 km/s, 0.20 ps, 0.9%; branch 2 at q = (0, 1/5, 1/5), ×4, 17 cm⁻¹, 1.5 km/s, 1.3 ps, 0.8%. The modes nearest Γ also stand for the longer waves that the mesh misses, so their shares, and those of the lowest frequencies, depend on the mesh. The four-phonon rates are sampled at random, so the lifetime and share of a mode that is scattered mostly that way can be far off.", "It would be 57% higher without four-phonon scattering, the same with one isotope of each element, and 1% lower by relaxation times, which treat every collision as resisting the flow. Tunnelling between modes gives 90% of it, or 0.91 W/(m K), which is left out of the shares of the heat above. In grains of 100 nm, whose walls scatter every phonon, it is 1.02 W/(m K), or 100% as much. That includes 0.91 W/(m K) of tunnelling, which was calculated again with the walls' scattering added to the modes' widths. Of the heat in those grains, tunnelling aside, half is carried below 310 cm⁻¹ and nine tenths below 364, and the lowest three branches carry 19%. With tunnelling, the conductivity within such a grain is 1.09 W/(m K) along a, 1.22 along b and 0.75 along c. Tunnelling isn't calculated again for the mean values without four-phonon scattering and with one isotope of each element, but is held at 0.91 W/(m K).", "By the fitted force constants, the lowest optical mode at Γ is 42 cm⁻¹, with 89% of its kinetic energy on O (72% on O4 and 13% on O5) and 11% on N; and the lowest mode of the waves that double the cell, at q = (0, 1/2, 1/2), is 18 cm⁻¹, with 64% of its kinetic energy on O (15% on O4 and 15% on O2), 23% on Ni and 13% on N. Under 40 cm⁻¹ the fit can be off by tens of cm⁻¹, and can hide a weak instability. A mode can be low because its atoms are heavy, so these shares needn't show which atom is held most loosely.", "At 300 K its phonons are strongly damped. Heat then also shifts their frequencies, which is left out, and can change the value by a third or more. The widths and the four-phonon share may be too high, and the conductivity too low, since the crystal has stiff bonds, with phonons up to 1486 cm⁻¹, and where such bonds swing, as in a molecular ion, this method can overstate four-phonon scattering.", "In its harmonic spectrum, by frozen waves, a mode at Γ or on the zone's boundary is too soft, beside the calculation's noise, to be sure of its frequency or that it's real.", "The remaining notes are on the crystal's structure and ground state.", "The crystal's relaxation began in space group Cc with 26 atoms in the primitive cell, and ended within 0.03 Å of the higher symmetry of space group Ima2.", "The crystal comes out as a metal with its U, which suits insulators: a U favours moments, and an order of charges or orbitals that would open a gap can be missed."]}, "run_times": {"this_property": ["Drawing of randomly displaced supercells: 3 s on 4 vCPUs (Intel Xeon).", "r²SCAN+U single point, 74 runs (spin-polarised): from 72 s (78 atoms, 18 k-points) to 9.1 min (130 atoms, 3×3×3 k-mesh) on 16 vCPUs, summing to 4.2 h.", "phono3py and FourPhonon, phonon Boltzmann transport with three-phonon scattering and randomly sampled four-phonon processes, after a fit of force constants to given forces (26 atoms, 250 three-phonon q-points): 4.7 min on 16 vCPUs (AMD EPYC).", "Together these used 69 vCPU-hours."]}}